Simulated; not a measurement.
{"property": "XPS core-level shifts at a defect", "host": "α-quartz SiO₂", "formula": "SiO2", "space_group": "P3_221", "defect": "Zr on a site of Si next to an interstitial F", "symbol": "Zr_Si–F_i(-1)", "charge": -1, "series": ["Core-level shifts of Zr in α-quartz SiO₂", "Core-level shifts of F in α-quartz SiO₂", "Core-level shifts of the host's atoms around a guest on a site of Si next to an interstitial F in α-quartz SiO₂"], "method": "Every value is calculated by DFT, and not measured, in the plane-wave PAW program VASP 6.6.1. The cell has 144 sites, on a lattice from r²SCAN in our DFT code, with one mean-value k-point, a cutoff of 410 eV and the PAW files F, O, Si_GW and Zr_sv. The start is the lowest state of this charge in an earlier search of many sites, shapes and spins, in r²SCAN and HSE06. Its relaxation is in the meta-GGA r²SCAN, as a closed shell. That state's bonds, charges and core levels are used to choose at most three atoms, within 5.5 Å of the defect. On that structure, r²SCAN, the screened hybrid HSE06 and the GGA PBEsol give each one's binding energy as the difference of two total energies (ΔSCF), without and with a whole core hole. Its electron leaves the cell, the valence electrons relax, and the atoms and the other core electrons are held. The hole has no spin, and there is no spin–orbit coupling. Such an energy holds a constant of the PAW file, so only its shift is given, from a reference in the same supercell. Our own code aligns each cell with the perfect one by its far atoms' core levels, and takes out the potential of a charged defect's images, as Kumagai and Oba's point charges (Phys. Rev. B 89, 195205) in the crystal's calculated static permittivity. Bader charges are from critic2, with the smooth valence density summed in the whole density's basins, so they can differ from all-electron ones. The warm-ups start from neutral atoms' density, which in a charged cell draws a harmless warning from VASP's mixer (BRMIX).", "definitions": "A positive shift is to a higher binding energy. It's that between two peaks of one sample, with one Fermi level, in the limit of few defects. A defect that moves the Fermi level also moves all the peaks together, which isn't counted. A charged defect's own potential is counted, with no screening by free carriers or by a nearby defect of the other sign. The initial-state part is from the Kohn–Sham core level in the ground state, and the screening part is the rest, which is negative where the electrons screen the hole better than at the reference. The final state is the one that an SCF with a closed shell reached, and there are no satellites, widths or intensities. Few atoms lie beside a dilute defect, so a shift doesn't show that its peak could be seen. A small v is a vacancy.", "lab_check": "This method missed its lab check, whose mark was a mean miss of 25%. On 36 shifts of a host's atom with one or two known bonds changed, r²SCAN's mean miss was 0.63 eV, or 56% of the measured shifts' mean size (59% in HSE06 and 52% in PBEsol). Of the 34 that were measured at 0.3 eV or more, it gave 33 the right sign and 1 almost no shift, but it gave the smaller shift of Si–H in silicon the wrong sign. All are lines of O, C, Si, Ge or As, so no metal's line was checked, and none was measured at a lone defect in a bulk crystal. They are of the same bond at a surface, at an interface or in a film, where its strain, screening and charge differ. Our shift was too large in 13 of the 14 where our defect was charged (mostly O–H), and too small in 15 of the 22 where it was neutral. On 6 shifts between two forms of a guest, mostly in heavily doped or implanted samples, r²SCAN's mean miss was 2.55 eV (89%), with every sign right. Most of that miss is from two shifts in SiO₂ between forms of opposite charge, which it made about 2.5 times too large.", "known_error": "In our tests in r²SCAN, a cell about twice as large moved 35 shifts at 16 charged defects by a mean 0.02 eV (1.5% of their mean size) and at most 0.08, and 12 shifts at 6 neutral ones by a mean 0.04 eV (6%) and at most 0.15, at a deep defect in silicon. A cutoff of 600 eV with harder PAW files for the light elements moved 20 shifts by a mean 0.01 eV (0.7%). Like atoms' core levels in the perfect cells differ by up to 0.04 eV, and mostly by under 0.01, so a shift of under 0.1 eV means little. Searching 61 defects again, with three times the random moves, found a lower state at 7 of their 183 stable charges (4%).", "notes": ["A list of an atom's neighbours stops at twelve or fourteen, and may skip mere contacts, so more atoms can lie within its range of lengths."], "lines": [{"line": "Zr 3d", "atom": "Zr1", "which": "the defect's own Zr", "neighbours_in_r²SCAN": "4 O at 1.97 to 2.02 Å and 1 F at 2.01 Å", "Bader_charge_in_r²SCAN_e": 2.68, "against": "the line of Zr_Si(0) in the same crystal", "shift_eV": {"r²SCAN": -1.29, "HSE06": -1.29, "PBEsol": -1.28}, "agreement_between_methods": "The three methods agree on the sign. They span 0.01 eV, or 1% of their mean size.", "parts_in_r²SCAN_eV": {"initial_state": -1.29, "screening": 0.0}, "alignment_and_images_included_in_r²SCAN_eV": -0.68, "reference_sites_in_r²SCAN": [{"neighbours": "4 O at 1.93 to 1.94 Å", "Bader_charge_e": 2.63}]}, {"line": "F 1s", "atom": "F2", "which": "the defect's own F", "neighbours_in_r²SCAN": "1 Zr at 2.01 Å and 3 O at 2.49 to 2.56 Å", "Bader_charge_in_r²SCAN_e": -0.78, "against": "the line of F_O(+1) in the same crystal", "shift_eV": {"r²SCAN": -7.75, "HSE06": -7.78, "PBEsol": -7.52}, "agreement_between_methods": "The three methods agree on the sign. They span 0.26 eV, or 3% of their mean size.", "parts_in_r²SCAN_eV": {"initial_state": -7.02, "screening": -0.73}, "alignment_and_images_included_in_r²SCAN_eV": -1.34, "reference_sites_in_r²SCAN": [{"neighbours": "2 Si at 1.74 to 1.77 Å", "Bader_charge_e": -0.88}]}, {"line": "O 1s", "atom": "O4", "which": "the O whose bonds the defect changes most, or one of several such, which is on or near a site of its own, 2.0 Å from the nearest part of the defect", "neighbours_in_r²SCAN": "1 Si at 1.58 Å and 1 Zr at 1.99 Å", "Bader_charge_in_r²SCAN_e": -1.46, "against": "the line of O in the perfect crystal", "shift_eV": {"r²SCAN": -2.63, "HSE06": -2.61, "PBEsol": -2.55}, "agreement_between_methods": "The three methods agree on the sign. They span 0.08 eV, or 3% of their mean size.", "parts_in_r²SCAN_eV": {"initial_state": -2.05, "screening": -0.58}, "alignment_and_images_included_in_r²SCAN_eV": -0.6, "reference_sites_in_r²SCAN": [{"neighbours": "2 Si at 1.61 to 1.62 Å", "Bader_charge_e": -1.62}]}], "structure_in_r²SCAN": {"shape": "One Zr lies 0.32 Å from a 4-fold site of Si, with 4 O at 1.97 to 2.02 Å and 1 F at 2.01 Å. One F lies between the sites, with 1 Zr at 2.01 Å, 9 O at 2.49 to 3.11 Å and 2 Si at 2.63 to 2.72 Å. Those two atoms are 2.01 Å apart.", "largest_force_eV_per_Å": 0.03, "triplet_above_the_closed_shell_at_this_structure_and_k_point_eV": 6.49, "nearest_and_most_shifted_atoms": {"columns": "atom, x, y and z (Å from the defect's middle), Bader charge (e), and initial-state shift (eV; F 1s, O 1s, Si 2p and Zr 3d) from its own site in the perfect crystal, or for one of the defect's own atoms from its reference", "rows": ["Zr1 0.282 0.050 -0.965 +2.68 -1.29", "F2 -0.282 -0.050 0.965 -0.78 -7.02", "O3 -0.786 -1.383 -1.798 -1.47 -1.43", "O4 1.954 -0.645 -0.142 -1.46 -2.05", "O5 -0.618 1.822 -0.755 -1.48 -1.93", "O6 1.351 0.638 -2.572 -1.49 -1.95", "O7 -1.571 -2.151 1.290 -1.62 -0.99", "O8 -1.444 2.123 1.863 -1.61 -0.99", "Si9 -0.420 -2.248 2.408 +3.24 -0.76", "Si10 -0.539 2.634 0.619 +3.21 -1.20", "O11 -0.478 -1.071 3.526 -1.61 -0.82", "O12 1.430 0.720 3.040 -1.61 -0.81", "O13 1.060 -2.372 1.786 -1.62 -0.93", "O14 0.981 2.678 1.199 -1.62 -0.74", "Si15 2.116 -2.031 0.602 +3.22 -1.37", "Si16 0.468 0.070 4.157 +3.23 -0.66", "Si17 1.930 2.009 -3.112 +3.22 -1.24"]}, "references": {"F_O(+1)": "One F lies on a 2-fold site of O, with 2 Si at 1.74 to 1.77 Å.", "Zr_Si(0)": "One Zr lies on a 4-fold site of Si, with 4 O at 1.93 to 1.94 Å."}, "primitive_cell_Å": ["4.9192 0.0000 0.0000", "-2.4596 4.2602 0.0000", "0.0000 0.0000 5.4160"], "supercell_matrix": [[-2, 1, 0], [-2, -3, 0], [2, 1, 2]], "nearest_image_Å": 13}, "run_times": ["r²SCAN relaxation in VASP, with core levels and a triplet's single point, 3 runs (144 to 145 atoms): 1,015 to 1,418 s each on 16 vCPUs (AMD EPYC, Intel Xeon).", "r²SCAN relaxation of the perfect cell in VASP, with core levels and Bader charges (144 atoms): 271 s on 16 vCPUs (Intel Xeon).", "r²SCAN single point in VASP, and its Bader charges in critic2, 4 runs (144 to 145 atoms): 160 to 199 s each on 16 vCPUs (AMD EPYC, Intel Xeon).", "r²SCAN single points without a core hole and with each, in VASP, from a semilocal warm-up, 4 runs (144 to 145 atoms): 193 to 546 s each on 16 vCPUs (AMD EPYC).", "HSE06 single point without a core hole, in VASP, from a semilocal warm-up, 4 runs (144 to 145 atoms): 603 to 883 s each on 16 vCPUs (AMD EPYC).", "HSE06 single point with a core hole, in VASP, from a semilocal warm-up, 6 runs (144 to 145 atoms): 646 to 1,044 s each on 16 vCPUs (AMD EPYC).", "PBEsol single points without a core hole and with each, in VASP, from a semilocal warm-up, 4 runs (144 to 145 atoms): 118 to 361 s each on 16 vCPUs (AMD EPYC).", "PBEsol single point without a core hole, in VASP, from a semilocal warm-up (144 atoms): 74 s on 16 vCPUs (Intel Xeon)."]}